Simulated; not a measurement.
{"material": "amorphous SiO₂/largely crystalline HfO₂ with an oxide layer of 75% B and 25% Lu", "family": "dipole layers between amorphous silica and largely crystalline hafnia", "design": {"dopant": "Lu", "codopant": "B", "share": 75}, "added_cations_1e14_per_cm2": {"B": 5.44, "Lu": 1.81}, "method": "Learned potentials made this structure. NEP89 quenched the two films, and PET-MAD relaxed them, and then, with every mass set to 25 u, melted the middle of the stack at 5000 K, held it at 3200 K for 4.5 ps, cooled it to 1400 K in 9 ps and then to 100 K, and relaxed it. r²SCAN at 500 eV (PAW, Γ point, dipole correction) then relaxed it for up to 12 steps, towards 0.12 eV/Å. Atoms tagged 0 stayed where the potentials put them, and those tagged 2 moved as one body. The undoped stacks' and crystalline oxides' values were calculated beforehand in the DFT code, with the same PAW files. A threshold shift is the vacuum step of a blank, which is the same stack with a layer of HfO₂, less this stack's.", "check_against_measurements": "This method missed its check: for six elements, differences between mean shifts were 0.32 V off, where 0.25 was allowed and predicting no change gives 0.44. That supports a large change's direction, and not its size. The other quantities are unchecked. No measured shift was compared for B. No measured shift was compared for Lu.", "limits": "There is no silicon channel, gate metal or fixed charge, and the layer was put at the interface by hand. The potentials have no explicit long-range electrostatics. PET-MAD's energies favour large dipoles more than r²SCAN's do, so it probably exaggerates differences between layers. The slab's free faces can set its gap. The melt's height is fixed by an assumed volume for each oxide, which the added thickness mostly repeats.", "note": "This is one small glass. Its step scatters from glass to glass by 0.6 to 1.2 V, depending on the layer, so only the mean of many is a prediction. A state's shares are as the DFT code divides it among the atoms, and another division would give other shares.", "zero_of_the_shifts": "The blank only adds HfO₂ to HfO₂, which should shift nothing, yet its vacuum step lies 0.26 ± 0.05 V from that of the stack with no layer, for an unknown cause. So the zero of these shifts is unsure by about that much, and those from the blank were mostly more negative than the measured ones. This layer's mean shift is negative from the blank and positive from the stack with no layer, so the calculation doesn't show which way it moves a threshold.", "threshold_shift_of_all_cells_V": {"mean": -0.133, "standard_error": 0.079, "cells": 128, "mean_from_the_stack_with_no_layer": 0.132}, "r2SCAN": {"vacuum_step_hafnia_less_silica_eV": -2.043, "slab_gap_eV": 4.379, "highest_filled_state_shares": {"Si": 0.04, "O": 0.9, "Hf": 0.0, "B": 0.0, "Lu": 0.06}, "lowest_empty_state_shares": {"Si": 0.0, "O": 0.4, "Hf": 0.6, "B": 0.0, "Lu": 0.0}, "threshold_shift_V": 0.438, "largest_force_left_eV_per_angstrom": 0.154, "dopants": {"B": {"effective_coordination_number": 2.89, "oxygen_bond_angstrom": 1.366, "share_of_its_oxygens_on_Si": 0.4, "share_of_its_oxygens_on_Hf": 0.47}, "Lu": {"effective_coordination_number": 4.83, "oxygen_bond_angstrom": 2.157, "share_of_its_oxygens_on_Si": 0.55, "share_of_its_oxygens_on_Hf": 0.36}}, "Si_O_Si_bridges": 42, "oxygens_on_one_Si": 12, "O_O_bonds": 0}, "structure_from_the_learned_potentials": {"cell_angstrom": [10.5, 10.5, 29.0], "elements": "Si Si O O Si O O Si O Si Si Si O O O O Si Si O O O O Si O O O O O Si O Si O O O O O Si O Si O Si O O O O O O O O O Si O Si Si Si Si O Si O O O O O Si Si O O O O O O Si O Hf O Hf O O O O O O O O O Hf O Hf Hf O O O O O O Hf Hf O Hf Hf O O O O O O Hf Hf O Hf Hf Hf O O Hf O Hf O O Hf O Hf O O Hf Hf O Hf O O O O O O Hf O O O O Hf O Hf O O B O Lu B O O O O O O B O Lu B O O B O O B", "tags": "01100001000110100010110101011010010101101011100000010111000111101101010122212111112121121221121211112112222111212221222222221211222111221122111111111111111111111111", "positions_angstrom": [[4.136, 7.156, 6.484], [6.7, 7.311, 12.525], [7.538, 2.491, 11.173], [8.192, 3.64, 8.802], [0.783, 10.255, 6.136], [3.46, 0.611, 9.168], [5.888, 6.121, 8.703], [4.49, 5.181, 12.364], [10.328, 5.417, 8.081], [1.398, 2.364, 6.629], [1.23, 7.497, 6.055], [2.448, 7.345, 16.249], [7.458, 7.442, 11.099], [1.045, 3.868, 6.206], [3.381, 2.614, 10.84], [9.166, 0.664, 9.001], [3.33, 0.616, 7.561], [4.938, 7.411, 9.099], [4.779, 4.272, 13.732], [4.761, 0.127, 7.021], [6.325, 0.906, 13.01], [9.858, 6.807, 12.102], [5.347, 4.935, 7.68], [4.397, 0.064, 11.612], [4.253, 4.158, 8.59], [5.283, 6.535, 12.876], [7.31, 9.97, 7.237], [1.461, 6.489, 9.957], [9.073, 7.822, 11.063], [4.71, 5.647, 6.365], [8.616, 3.426, 10.375], [0.608, 2.029, 8.01], [0.932, 1.259, 5.5], [1.0, 0.572, 10.319], [3.703, 7.352, 8.043], [5.206, 4.508, 11.085], [5.804, 9.42, 7.305], [5.442, 2.062, 9.841], [9.054, 5.558, 12.74], [8.168, 1.87, 6.855], [0.032, 1.464, 9.437], [9.794, 10.191, 6.732], [8.891, 1.518, 13.034], [6.287, 8.836, 12.846], [2.978, 5.63, 12.027], [0.265, 6.257, 5.612], [1.03, 7.616, 7.684], [5.348, 8.243, 6.237], [2.071, 10.156, 7.154], [5.714, 8.797, 8.809], [7.937, 3.423, 7.229], [10.071, 2.745, 10.335], [8.584, 0.428, 7.479], [4.171, 1.187, 10.455], [4.568, 3.449, 10.026], [2.588, 6.946, 11.057], [6.418, 3.913, 7.052], [10.377, 4.962, 6.518], [2.784, 7.264, 5.627], [4.137, 7.283, 10.493], [2.089, 8.231, 11.843], [7.863, 4.941, 17.663], [0.992, 0.241, 16.293], [0.256, 6.779, 8.85], [5.336, 10.146, 12.916], [6.965, 3.224, 13.738], [2.973, 2.084, 6.931], [9.52, 7.524, 9.529], [0.846, 8.879, 5.285], [9.443, 9.276, 11.565], [8.918, 4.305, 6.274], [7.392, 2.048, 12.7], [3.509, 0.418, 23.651], [10.129, 7.416, 22.188], [5.995, 2.166, 21.888], [5.879, 7.757, 17.883], [5.993, 5.665, 21.895], [4.796, 7.471, 19.946], [4.622, 2.242, 18.064], [7.3, 3.94, 19.796], [0.17, 4.081, 16.11], [3.108, 6.097, 15.507], [0.744, 9.164, 21.895], [7.085, 2.057, 18.01], [0.742, 5.666, 21.901], [8.651, 5.611, 19.563], [8.995, 5.755, 15.725], [2.216, 2.167, 23.28], [5.85, 0.504, 18.537], [8.758, 3.915, 23.656], [8.718, 2.171, 21.692], [0.874, 7.407, 16.523], [7.203, 0.42, 20.009], [3.471, 2.173, 21.696], [4.317, 0.488, 20.027], [10.129, 3.916, 22.185], [3.332, 2.435, 19.549], [4.602, 9.411, 18.067], [0.34, 0.409, 18.192], [8.431, 2.153, 19.597], [5.994, 9.165, 21.892], [7.071, 9.427, 17.974], [5.052, 5.692, 17.907], [3.47, 9.164, 21.699], [3.507, 3.915, 23.654], [8.716, 5.665, 21.699], [2.215, 5.664, 23.284], [3.367, 8.978, 19.604], [4.422, 9.959, 14.23], [8.397, 9.115, 19.564], [2.215, 9.164, 23.283], [0.704, 7.608, 18.524], [8.758, 0.418, 23.646], [8.756, 7.416, 23.658], [7.464, 9.164, 23.28], [7.396, 7.245, 19.239], [10.132, 0.416, 22.179], [6.316, 3.914, 23.705], [3.466, 5.665, 21.698], [7.466, 2.167, 23.276], [3.506, 7.415, 23.653], [4.882, 0.416, 22.181], [6.319, 0.418, 23.706], [1.066, 3.914, 23.712], [3.511, 5.839, 19.442], [7.464, 5.664, 23.283], [4.642, 4.026, 19.982], [6.053, 3.853, 18.165], [1.069, 0.417, 23.706], [1.066, 7.418, 23.715], [6.316, 7.416, 23.708], [9.771, 9.103, 18.111], [2.303, 4.293, 18.906], [1.66, 9.564, 18.888], [4.878, 3.915, 22.18], [8.718, 9.162, 21.697], [10.35, 5.706, 18.411], [2.11, 7.249, 20.051], [0.744, 2.168, 21.892], [4.879, 7.414, 22.182], [9.875, 4.712, 13.868], [0.466, 3.762, 18.092], [2.981, 7.316, 17.85], [1.648, 1.908, 18.673], [4.17, 8.977, 15.182], [9.284, 0.563, 15.281], [0.865, 9.864, 11.937], [7.977, 5.815, 16.59], [8.693, 4.689, 11.403], [9.764, 7.468, 20.104], [5.148, 8.191, 15.75], [2.868, 8.743, 15.488], [9.705, 2.131, 17.994], [0.401, 0.403, 13.858], [0.178, 0.304, 15.295], [9.774, 0.422, 20.024], [5.132, 6.035, 15.312], [9.539, 0.868, 13.97], [9.886, 3.793, 19.984], [5.909, 3.988, 15.769], [5.907, 3.709, 14.443], [7.684, 6.294, 13.375], [6.997, 6.748, 16.422], [9.897, 4.814, 15.273]]}, "structure_after_r2SCAN": {"cell_angstrom": [10.5, 10.5, 29.0], "elements": "Si Si O O Si O O Si O Si Si Si O O O O Si Si O O O O Si O O O O O Si O Si O O O O O Si O Si O Si O O O O O O O O O Si O Si Si Si Si O Si O O O O O Si Si O O O O O O Si O Hf O Hf O O O O O O O O O Hf O Hf Hf O O O O O O Hf Hf O Hf Hf O O O O O O Hf Hf O Hf Hf Hf O O Hf O Hf O O Hf O Hf O O Hf Hf O Hf O O O O O O Hf O O O O Hf O Hf O O B O Lu B O O O O O O B O Lu B O O B O O B", "tags": "01100001000110100010110101011010010101101011100000010111000111101101010122212111112121121221121211112112222111212221222222221211222111221122111111111111111111111111", "positions_angstrom": [[4.136, 7.156, 6.484], [6.626, 7.48, 12.429], [7.567, 2.725, 11.287], [8.192, 3.64, 8.802], [0.783, 10.255, 6.136], [3.46, 0.611, 9.168], [5.888, 6.121, 8.703], [4.433, 5.346, 12.286], [10.328, 5.417, 8.081], [1.398, 2.364, 6.629], [1.23, 7.497, 6.055], [2.052, 7.801, 15.848], [7.372, 7.733, 11.005], [1.045, 3.868, 6.206], [3.432, 2.624, 10.835], [9.166, 0.664, 9.001], [3.33, 0.616, 7.561], [4.938, 7.411, 9.099], [4.652, 4.496, 13.685], [4.761, 0.127, 7.021], [6.418, 1.05, 13.025], [9.768, 7.088, 12.033], [5.347, 4.935, 7.68], [4.567, 0.108, 11.497], [4.253, 4.158, 8.59], [5.186, 6.735, 12.763], [7.31, 9.97, 7.237], [1.425, 6.497, 9.962], [9.006, 8.06, 10.94], [4.71, 5.647, 6.365], [8.657, 3.512, 10.351], [0.608, 2.029, 8.01], [0.932, 1.259, 5.5], [1.034, 0.608, 10.292], [3.703, 7.352, 8.043], [5.181, 4.6, 11.068], [5.804, 9.42, 7.305], [5.503, 2.133, 9.809], [9.002, 5.765, 12.535], [8.168, 1.87, 6.855], [0.023, 1.473, 9.43], [9.794, 10.191, 6.732], [8.876, 1.831, 13.274], [6.271, 8.968, 12.954], [2.902, 5.713, 11.986], [0.265, 6.257, 5.612], [1.03, 7.616, 7.684], [5.348, 8.243, 6.237], [2.071, 10.156, 7.154], [5.714, 8.797, 8.809], [7.937, 3.423, 7.229], [10.066, 2.741, 10.352], [8.584, 0.428, 7.479], [4.239, 1.232, 10.389], [4.591, 3.493, 10.032], [2.545, 7.021, 11.02], [6.418, 3.913, 7.052], [10.377, 4.962, 6.518], [2.784, 7.264, 5.627], [4.105, 7.316, 10.471], [2.063, 8.323, 11.78], [7.62, 5.566, 17.395], [1.511, 0.89, 16.168], [0.256, 6.779, 8.85], [5.403, 10.33, 12.873], [6.828, 3.431, 13.805], [2.973, 2.084, 6.931], [9.517, 7.605, 9.465], [0.846, 8.879, 5.285], [9.407, 9.512, 11.431], [8.918, 4.305, 6.274], [7.388, 2.285, 12.806], [3.227, 1.089, 23.31], [9.847, 8.087, 21.847], [5.713, 2.837, 21.547], [5.655, 8.377, 17.537], [5.71, 6.336, 21.554], [4.514, 8.118, 19.573], [4.35, 2.873, 17.754], [7.056, 4.581, 19.522], [0.068, 4.629, 15.929], [2.698, 6.491, 15.208], [0.461, 9.835, 21.554], [6.817, 2.69, 17.723], [0.459, 6.338, 21.56], [8.395, 6.275, 19.237], [8.797, 6.184, 15.427], [1.934, 2.838, 22.939], [5.57, 1.127, 18.196], [8.475, 4.586, 23.315], [8.436, 2.842, 21.351], [0.494, 8.046, 16.124], [6.927, 1.042, 19.67], [3.189, 2.844, 21.355], [4.053, 1.127, 19.69], [9.846, 4.587, 21.844], [3.064, 3.08, 19.223], [4.326, 10.01, 17.728], [0.073, 1.071, 17.747], [8.172, 2.782, 19.274], [5.711, 9.836, 21.552], [6.808, 10.067, 17.609], [4.75, 6.304, 17.546], [3.187, 9.835, 21.358], [3.225, 4.586, 23.313], [8.433, 6.336, 21.358], [1.933, 6.336, 22.944], [3.068, 9.653, 19.268], [4.334, 10.357, 14.08], [8.158, 9.789, 19.202], [1.932, 9.835, 22.942], [0.432, 8.271, 18.154], [8.475, 1.089, 23.305], [8.474, 8.087, 23.317], [7.182, 9.835, 22.94], [7.154, 7.899, 18.901], [9.85, 1.087, 21.838], [6.034, 4.586, 23.365], [3.184, 6.336, 21.357], [7.184, 2.838, 22.935], [3.224, 8.086, 23.312], [4.599, 1.087, 21.84], [6.036, 1.089, 23.365], [0.784, 4.585, 23.371], [3.225, 6.505, 19.104], [7.182, 6.335, 22.942], [4.384, 4.683, 19.662], [5.803, 4.467, 17.922], [0.786, 1.088, 23.365], [0.784, 8.089, 23.374], [6.034, 8.087, 23.367], [9.506, 9.784, 17.716], [2.076, 4.914, 18.613], [1.341, 10.216, 18.596], [4.596, 4.586, 21.84], [8.436, 9.833, 21.357], [10.11, 6.357, 18.124], [1.851, 7.92, 19.708], [0.462, 2.839, 21.552], [4.596, 8.085, 21.841], [9.775, 4.957, 13.702], [0.236, 4.39, 17.893], [2.553, 7.852, 17.461], [1.334, 2.544, 18.462], [3.878, 9.361, 14.908], [9.753, 1.147, 15.481], [0.85, 9.969, 11.947], [7.756, 6.36, 16.26], [8.812, 4.905, 11.17], [9.508, 8.165, 19.758], [4.748, 8.545, 15.581], [2.545, 9.118, 14.967], [9.438, 2.791, 17.687], [0.544, 0.81, 13.786], [0.664, 0.855, 15.207], [9.521, 1.064, 19.647], [4.747, 6.385, 15.222], [9.724, 1.31, 14.114], [9.616, 4.453, 19.69], [5.761, 4.451, 15.704], [5.784, 4.041, 14.414], [7.569, 6.347, 13.119], [6.783, 7.29, 16.044], [9.74, 5.243, 15.066]]}, "run_times": ["melt and quench of 2 cells with the learned potential PET-MAD, 64 runs (164 atoms): 1,990 to 3,538 s each on 4 vCPUs (AMD EPYC, Intel Xeon).", "r²SCAN relaxation, 128 runs (164 atoms): 103 to 1,039 s each on 16 vCPUs (AMD EPYC, Intel Xeon).", "HSE06 single point, 4 runs (164 atoms): 439 to 869 s each on 16 vCPUs (AMD EPYC, Intel Xeon)."]}